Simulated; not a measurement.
{"formula": "FrVI3", "space_group": "P6_3/mmc", "property": "magnetic ground state among collinear orders", "method": {"name": "r²SCAN+U+rVV10 (U = 1 eV on V)", "program": "dft", "known_error": "On oxides and halides with a U in our tests, it told rightly whether a magnet has a net moment or is an antiferromagnet in 158 of 184, missed measured ordered moments by 0.3 μB on average, and gave an order to 10 of 11 that really have none."}, "notes": ["The moments are spins alone, and a site's is that within a sphere whose radius is about 0.4 of its atom's shortest bond.", "The values with spin–orbit coupling rest on a further run, with no atom moved and the spins started along c. All the others leave it out.", "Nearly all the compounds of Fr from which the hull is built are copies of like elements' compounds, so a missing competing phase is likelier than usual.", "In our tests on five chlorides and bromides, the gap in r²SCAN with a U was up to 1.5 eV too narrow."], "caution": "Some of these results are doubtful; see the notes after them.", "values": {"magnetic_order": "antiferromagnetic", "kind_of_order_is_decided_in_this_method": true, "net_moment_μB_per_formula_unit": 0.0, "site_moments_μB": {"V": [2.67, -2.67]}, "with_spin_orbit": {"sizes_of_spin_moments_μB": {"V": 2.66}}, "without_it_on_the_same_k_points": {"sizes_of_spin_moments_μB": {"V": 2.67}}, "list_of_orders": [{"order": "the ground state's order (spins opposed in all of the V–V pairs at 3.44 Å and 2/3 at 8.15 Å)", "energy_meV_per_magnetic_atom": -55}, {"order": "spins opposed in all of the V–V pairs at 3.44 Å and none at 8.15 Å", "energy_meV_per_magnetic_atom": -54}, {"order": "spins opposed in half of the V–V pairs at 3.44 Å and 2/3 at 8.15 Å", "energy_meV_per_magnetic_atom": -29}, {"order": "spins opposed in half of the V–V pairs at 3.44 Å and none at 8.15 Å", "energy_meV_per_magnetic_atom": -28}, {"order": "parallel spins", "energy_meV_per_magnetic_atom": 0}]}, "structure": {"cell": {"a": 8.167, "c": 6.787}, "sites": [["Fr", "2c", "1/3", "2/3", 0.25], ["V", "2a", 0, 0, 0], ["I", "6h", 0.8369, 0.6738, 0.25]], "relaxed_in": "r²SCAN+U+rVV10 (U = 1 eV on V)", "starting_structure": "a guess, made by putting other elements into another crystal's structure, with its cell estimated from like compounds, by learned potentials and a fit to DFT's volumes"}, "ground_state": {"method": "r²SCAN+U+rVV10", "program": "dft", "energy_above_hull_meV_per_atom": 0}, "notes_on_the_results": {"notes": ["By their coarse meshes of k-points, the list's energies can be several meV off.", "Spins are opposed in all of the V–V pairs at 3.39 Å. The spins form alternating (102) layers, 3.1 Å apart.", "This is the lowest state found from seven collinear starts. The list's distances and energies, per V, are from rougher runs with fewer k-points, on the structure relaxed from parallel spins. With the two compared states relaxed and with the full k-points, this state lies 60 meV per V below parallel spins. The list leaves out further states, from −0.6 up."]}}